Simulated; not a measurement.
{"material": "amorphous SiO₂/largely crystalline HfO₂ with an oxide layer of Mo, at 3.6×10¹⁴ cations/cm²", "family": "thinner and thicker dipole layers between amorphous silica and largely crystalline hafnia", "design": {"dopant": "Mo", "codopant": null, "share": 50, "cations": 4}, "added_cations_1e14_per_cm2": {"Mo": 3.63}, "method": "Learned potentials made this structure. NEP89 quenched the two films, and PET-MAD relaxed them, and then, with every mass set to 25 u, melted the middle of the stack at 5000 K, held it at 3200 K for 4.5 ps, cooled it to 1400 K in 9 ps and then to 100 K, and relaxed it. r²SCAN at 500 eV (PAW, Γ point, dipole correction) then relaxed it for up to 12 steps, towards 0.12 eV/Å. Atoms tagged 0 stayed where the potentials put them, and those tagged 2 moved as one body. The undoped stacks' and crystalline oxides' values were calculated beforehand in the DFT code, with the same PAW files. A threshold shift is the vacuum step of a blank, which is the same stack with a layer of HfO₂, less this stack's. The blank's layer has as many cations as this one. What HSE06 adds to the blank is taken from a blank with eight. No cell was tested for whether bonds still join the silica to the hafnia.", "check_against_measurements": "At this dose the method failed its check. With La, Al and Y, mean shifts from the blank were 0.165 V off, where predicting no shift gives 0.166, though the three came out in the measured order. From the stack with no layer, which wasn't the check's zero, they were 0.05 V off. The measured values were interpolated or scaled from other doses, and the other elements and quantities are unchecked at this one. No measured shift was compared for Mo.", "limits": "There is no silicon channel, gate metal or fixed charge, and the layer was put at the interface by hand. The potentials have no explicit long-range electrostatics. PET-MAD's energies favour large dipoles more than r²SCAN's do, so it probably exaggerates differences between layers. The slab's free faces can set its gap. The melt's height is fixed by an assumed volume for each oxide, which the added thickness mostly repeats.", "note": "This is one small glass. Its step scatters from glass to glass by 0.6 to 1.2 V, depending on the layer, so only the mean of many is a prediction. A state's shares are as the DFT code divides it among the atoms, and another division would give other shares.", "zero_of_the_shifts": "The blank only adds HfO₂ to HfO₂, which should shift nothing, yet its vacuum step lies 0.21 ± 0.05 V from that of the stack with no layer, for an unknown cause. So the zero of these shifts is unsure by about that much, and those from the blank were mostly more negative than the measured ones. This layer's mean shift is negative from the blank and positive from the stack with no layer, so the calculation doesn't show which way it moves a threshold.", "r2SCAN": {"vacuum_step_hafnia_less_silica_eV": -1.917, "slab_gap_eV": 1.836, "highest_filled_state_shares": {"O": 0.95, "Si": 0.01, "Hf": 0.03, "Mo": 0.01}, "lowest_empty_state_shares": {"O": 0.35, "Si": 0.0, "Hf": 0.05, "Mo": 0.6}, "threshold_shift_V": 0.042, "largest_force_left_eV_per_angstrom": 0.102, "dopants": {"Mo": {"effective_coordination_number": 4.4, "oxygen_bond_angstrom": 1.821, "share_of_its_oxygens_on_Si": 0.21, "share_of_its_oxygens_on_Hf": 0.68}}, "Si_O_Si_bridges": 42, "oxygens_on_one_Si": 12, "O_O_bonds": 0}, "structure_from_the_learned_potentials": {"cell_angstrom": [10.5, 10.5, 29.0], "elements": "O Si Si Si O O O Si O O O Si Si O Si O Si Si Si O Si O O Si O O O Si Si O O O O O Si O O Si O O Si O O O O Si O O Si O O O O Si O Si O O O Si Si O O Si O O O O O O O O Hf O O Hf O O O O Hf O O Hf Hf O Hf O O O Hf O Hf O O O O O Hf O Hf O O O Hf O O Hf O O Hf Hf O O Hf O O O O Hf Hf O O O O Hf O Hf O O Hf O O O Hf O O O Hf O Hf O O Hf Mo Mo Mo O O O O O O O O O O O O Mo", "tags": "1110001111100100011011100101100111000101100000110010101100000111001000012121221112122112221111122121211122121111212222112211112222121122222211211111111111111111", "positions_angstrom": [[4.449, 9.145, 15.308], [3.769, 4.252, 11.637], [6.726, 6.937, 9.378], [1.159, 3.825, 6.22], [6.919, 7.622, 6.235], [6.469, 1.469, 6.457], [10.022, 4.376, 10.21], [8.43, 4.467, 10.61], [9.023, 2.384, 19.402], [7.776, 0.819, 11.433], [3.595, 8.372, 10.801], [8.874, 3.632, 6.545], [10.361, 4.846, 8.72], [7.398, 9.004, 12.726], [3.841, 4.795, 6.024], [1.033, 4.197, 7.806], [7.846, 0.888, 7.134], [6.751, 10.375, 12.216], [4.124, 9.873, 10.434], [4.77, 3.497, 5.624], [8.288, 5.026, 13.775], [9.864, 1.179, 10.039], [8.969, 10.14, 14.453], [8.081, 8.376, 7.119], [1.217, 0.791, 8.456], [8.398, 4.71, 12.187], [1.856, 8.238, 7.637], [5.652, 8.218, 15.975], [0.408, 0.016, 9.643], [8.982, 2.022, 6.839], [10.392, 9.069, 9.089], [4.945, 3.614, 12.536], [5.929, 7.248, 10.763], [8.006, 6.613, 13.974], [2.26, 1.358, 7.354], [3.602, 4.779, 7.623], [3.718, 9.927, 8.847], [8.284, 1.454, 10.064], [2.317, 4.683, 5.431], [6.394, 0.821, 13.587], [3.518, 8.497, 14.116], [7.567, 8.204, 8.679], [1.594, 2.268, 6.205], [10.159, 4.002, 5.594], [4.715, 6.122, 5.702], [6.066, 3.047, 6.508], [3.798, 5.86, 11.64], [5.626, 10.057, 11.047], [0.318, 7.854, 8.113], [0.245, 6.421, 8.886], [1.085, 10.053, 11.044], [8.157, 9.908, 6.578], [2.349, 3.704, 12.223], [4.162, 3.597, 8.565], [7.853, 3.02, 10.138], [4.522, 7.288, 11.562], [7.372, 3.883, 5.983], [3.384, 2.216, 8.166], [7.768, 0.681, 8.72], [3.17, 9.232, 7.471], [5.41, 7.195, 6.712], [4.009, 3.829, 10.113], [7.669, 5.687, 9.828], [2.07, 0.099, 12.193], [5.585, 6.609, 8.227], [2.811, 0.039, 6.577], [3.37, 0.52, 11.307], [9.612, 7.793, 6.992], [8.996, 4.578, 7.868], [4.389, 8.449, 6.78], [5.712, 3.369, 8.08], [7.164, 3.962, 14.299], [4.091, 0.032, 23.14], [0.827, 2.569, 15.123], [5.563, 0.033, 21.755], [5.544, 10.221, 18.821], [2.798, 8.789, 23.512], [8.083, 7.031, 21.561], [6.623, 8.887, 19.966], [2.711, 6.653, 17.319], [7.507, 0.337, 15.604], [8.087, 3.532, 21.562], [5.654, 8.396, 17.611], [4.091, 3.532, 23.143], [6.675, 5.285, 22.047], [2.605, 7.379, 14.911], [9.749, 7.46, 19.526], [5.558, 7.033, 21.753], [10.492, 1.782, 23.563], [10.492, 8.783, 23.566], [9.773, 3.411, 16.175], [6.069, 3.178, 18.27], [2.251, 10.313, 19.122], [7.295, 0.059, 17.728], [1.621, 1.689, 19.769], [2.838, 0.033, 21.554], [5.239, 8.781, 23.568], [1.442, 8.646, 19.963], [9.343, 3.532, 23.143], [5.775, 1.593, 15.985], [1.425, 5.287, 22.041], [6.523, 1.198, 19.895], [4.104, 1.109, 18.147], [1.769, 5.384, 19.903], [1.428, 1.784, 22.04], [0.307, 7.035, 21.75], [5.296, 6.665, 15.705], [6.678, 1.782, 22.048], [3.36, 3.73, 17.745], [9.489, 9.394, 19.399], [3.628, 5.639, 15.901], [6.343, 7.098, 19.118], [5.563, 3.533, 21.756], [8.415, 4.314, 17.612], [1.427, 8.785, 22.039], [0.312, 0.034, 21.749], [10.49, 5.284, 23.566], [5.236, 5.284, 23.569], [10.052, 7.972, 15.378], [1.87, 3.569, 19.058], [9.341, 7.033, 23.143], [8.089, 0.026, 21.562], [3.85, 9.136, 19.286], [8.695, 1.825, 16.119], [4.554, 6.258, 19.211], [8.366, 0.483, 19.44], [2.836, 3.535, 21.559], [9.346, 0.03, 23.142], [8.049, 5.285, 23.516], [8.052, 1.785, 23.518], [1.176, 7.985, 16.452], [2.796, 5.288, 23.512], [1.446, 1.378, 12.931], [6.914, 5.125, 19.897], [6.676, 8.783, 22.046], [2.831, 7.042, 21.557], [0.31, 3.535, 21.75], [2.799, 1.785, 23.511], [4.088, 7.034, 23.141], [5.24, 1.782, 23.569], [2.811, 7.053, 19.342], [0.448, 7.136, 18.066], [8.049, 8.782, 23.519], [5.667, 2.745, 14.123], [4.861, 2.654, 17.244], [2.107, 2.869, 13.932], [8.849, 8.346, 13.902], [9.59, 4.665, 14.669], [2.49, 4.543, 14.685], [9.986, 8.145, 12.695], [0.551, 3.639, 17.702], [1.646, 9.691, 17.351], [7.052, 8.818, 15.488], [4.587, 7.814, 13.101], [8.177, 7.006, 18.481], [9.661, 5.183, 19.905], [4.872, 3.905, 15.783], [3.567, 2.07, 14.451], [2.526, 9.533, 13.362], [8.404, 4.135, 19.353]]}, "structure_after_r2SCAN": {"cell_angstrom": [10.5, 10.5, 29.0], "elements": "O Si Si Si O O O Si O O O Si Si O Si O Si Si Si O Si O O Si O O O Si Si O O O O O Si O O Si O O Si O O O O Si O O Si O O O O Si O Si O O O Si Si O O Si O O O O O O O O Hf O O Hf O O O O Hf O O Hf Hf O Hf O O O Hf O Hf O O O O O Hf O Hf O O O Hf O O Hf O O Hf Hf O O Hf O O O O Hf Hf O O O O Hf O Hf O O Hf O O O Hf O O O Hf O Hf O O Hf Mo Mo Mo O O O O O O O O O O O O Mo", "tags": "1110001111100100011011100101100111000101100000110010101100000111001000012121221112122112221111122121211122121111212222112211112222121122222211211111111111111111", "positions_angstrom": [[4.298, 9.139, 15.244], [3.661, 4.306, 11.599], [6.709, 6.95, 9.377], [1.159, 3.825, 6.22], [6.919, 7.622, 6.235], [6.469, 1.469, 6.457], [10.003, 4.379, 10.209], [8.405, 4.459, 10.582], [8.68, 2.302, 19.271], [7.77, 0.812, 11.429], [3.527, 8.427, 10.796], [8.874, 3.632, 6.545], [10.361, 4.846, 8.72], [7.192, 8.999, 12.656], [3.841, 4.795, 6.024], [1.033, 4.197, 7.806], [7.846, 0.888, 7.134], [6.664, 10.421, 12.156], [4.059, 9.92, 10.425], [4.77, 3.497, 5.624], [8.164, 5.003, 13.73], [9.86, 1.195, 10.036], [8.785, 10.092, 14.347], [8.081, 8.376, 7.119], [1.217, 0.791, 8.456], [8.343, 4.645, 12.166], [1.856, 8.238, 7.637], [5.475, 8.15, 15.859], [0.384, 0.022, 9.618], [8.982, 2.022, 6.839], [10.392, 9.069, 9.089], [4.823, 3.716, 12.55], [5.863, 7.268, 10.736], [7.787, 6.576, 13.868], [2.26, 1.358, 7.354], [3.602, 4.779, 7.623], [3.718, 9.927, 8.847], [8.279, 1.454, 10.056], [2.317, 4.683, 5.431], [6.27, 0.845, 13.526], [3.381, 8.5, 14.044], [7.567, 8.204, 8.679], [1.594, 2.268, 6.205], [10.159, 4.002, 5.594], [4.715, 6.122, 5.702], [6.066, 3.047, 6.508], [3.676, 5.912, 11.578], [5.563, 10.156, 10.977], [0.318, 7.854, 8.113], [0.245, 6.421, 8.886], [1.048, 10.023, 11.009], [8.157, 9.908, 6.578], [2.235, 3.736, 12.133], [4.162, 3.597, 8.565], [7.833, 3.013, 10.111], [4.446, 7.318, 11.518], [7.372, 3.883, 5.983], [3.384, 2.216, 8.166], [7.768, 0.681, 8.72], [3.17, 9.232, 7.471], [5.41, 7.195, 6.712], [3.999, 3.842, 10.109], [7.643, 5.7, 9.839], [1.985, 0.128, 12.148], [5.585, 6.609, 8.227], [2.811, 0.039, 6.577], [3.299, 0.568, 11.297], [9.612, 7.793, 6.992], [8.996, 4.578, 7.868], [4.389, 8.449, 6.78], [5.712, 3.369, 8.08], [7.071, 3.913, 14.277], [3.696, -0.049, 22.968], [0.649, 2.565, 15.023], [5.168, -0.048, 21.583], [5.204, 10.136, 18.639], [2.403, 8.708, 23.34], [7.688, 6.95, 21.389], [6.26, 8.82, 19.813], [2.4, 6.606, 17.175], [7.321, 0.265, 15.477], [7.691, 3.451, 21.39], [5.38, 8.315, 17.487], [3.696, 3.451, 22.971], [6.28, 5.204, 21.875], [2.448, 7.381, 14.797], [9.431, 7.357, 19.314], [5.163, 6.952, 21.581], [10.097, 1.701, 23.391], [10.096, 8.702, 23.394], [9.552, 3.348, 16.075], [5.805, 3.099, 18.204], [1.895, 10.239, 18.989], [6.99, -0.032, 17.586], [1.282, 1.618, 19.619], [2.442, -0.048, 21.383], [4.844, 8.7, 23.396], [1.087, 8.565, 19.79], [8.948, 3.451, 22.972], [5.555, 1.562, 15.914], [1.029, 5.206, 21.869], [6.17, 1.096, 19.733], [3.792, 1.098, 18.029], [1.422, 5.314, 19.732], [1.033, 1.703, 21.868], [-0.088, 6.955, 21.578], [5.103, 6.605, 15.587], [6.283, 1.701, 21.876], [3.115, 3.722, 17.589], [9.14, 9.295, 19.27], [3.429, 5.592, 15.832], [6.033, 7.014, 18.988], [5.168, 3.452, 21.584], [8.121, 4.232, 17.458], [1.032, 8.704, 21.867], [-0.083, -0.047, 21.578], [10.094, 5.203, 23.394], [4.841, 5.203, 23.397], [9.86, 7.91, 15.174], [1.637, 3.496, 18.932], [8.946, 6.952, 22.971], [7.694, -0.055, 21.391], [3.507, 9.068, 19.114], [8.51, 1.727, 16.057], [4.228, 6.188, 19.012], [8.025, 0.393, 19.286], [2.44, 3.454, 21.387], [8.951, -0.051, 22.97], [7.654, 5.204, 23.345], [7.657, 1.704, 23.346], [0.952, 7.942, 16.277], [2.4, 5.208, 23.34], [1.292, 1.402, 12.824], [6.56, 5.054, 19.749], [6.281, 8.702, 21.874], [2.436, 6.961, 21.385], [-0.085, 3.454, 21.579], [2.404, 1.705, 23.34], [3.693, 6.954, 22.969], [4.844, 1.701, 23.397], [2.484, 6.991, 19.185], [0.124, 7.09, 17.85], [7.654, 8.701, 23.347], [5.517, 2.772, 14.082], [4.609, 2.595, 17.144], [1.926, 2.888, 13.826], [8.648, 8.291, 13.755], [9.462, 4.709, 14.649], [2.314, 4.561, 14.586], [9.731, 8.09, 12.501], [0.288, 3.57, 17.612], [1.347, 9.646, 17.199], [6.886, 8.738, 15.402], [4.49, 7.839, 13.06], [7.843, 6.924, 18.294], [9.288, 5.105, 19.759], [4.705, 3.891, 15.71], [3.391, 2.09, 14.339], [2.417, 9.583, 13.332], [8.044, 4.042, 19.192]]}, "run_times": ["melt and quench of 2 cells with the learned potential PET-MAD, 64 runs (160 atoms): 2,015 to 5,347 s each on 4 vCPUs (AMD EPYC, Intel Xeon).", "r²SCAN relaxation, 128 runs (160 atoms): 120 to 696 s each on 16 vCPUs (AMD EPYC, Intel Xeon).", "HSE06 single point, 4 runs (160 atoms): 704 to 788 s each on 16 vCPUs (AMD EPYC, Intel Xeon)."]}